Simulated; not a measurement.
{"material": "amorphous SiO₂/largely crystalline HfO₂ with an oxide layer of 75% Y and 25% La", "family": "dipole layers between amorphous silica and largely crystalline hafnia", "design": {"dopant": "Y", "codopant": "La", "share": 25}, "added_cations_1e14_per_cm2": {"La": 1.81, "Y": 5.44}, "method": "Learned potentials made this structure. NEP89 quenched the two films, and PET-MAD relaxed them, and then, with every mass set to 25 u, melted the middle of the stack at 5000 K, held it at 3200 K for 4.5 ps, cooled it to 1400 K in 9 ps and then to 100 K, and relaxed it. r²SCAN at 500 eV (PAW, Γ point, dipole correction) then relaxed it for up to 12 steps, towards 0.12 eV/Å. Atoms tagged 0 stayed where the potentials put them, and those tagged 2 moved as one body. The undoped stacks' and crystalline oxides' values were calculated beforehand in the DFT code, with the same PAW files. A threshold shift is the vacuum step of a blank, which is the same stack with a layer of HfO₂, less this stack's.", "check_against_measurements": "This method missed its check: for six elements, differences between mean shifts were 0.32 V off, where 0.25 was allowed and predicting no change gives 0.44. That supports a large change's direction, and not its size. The other quantities are unchecked. Measured with Y alone, in other stacks: −0.14 V for 0.1 nm of its oxide, and −0.22 V for 0.7 nm (Zheng et al., IEEE Transactions on Electron Devices, 2022).", "limits": "There is no silicon channel, gate metal or fixed charge, and the layer was put at the interface by hand. The potentials have no explicit long-range electrostatics. PET-MAD's energies favour large dipoles more than r²SCAN's do, so it probably exaggerates differences between layers. The slab's free faces can set its gap. The melt's height is fixed by an assumed volume for each oxide, which the added thickness mostly repeats.", "note": "This is one small glass. Its step scatters from glass to glass by 0.6 to 1.2 V, depending on the layer, so only the mean of many is a prediction. A state's shares are as the DFT code divides it among the atoms, and another division would give other shares.", "zero_of_the_shifts": "The blank only adds HfO₂ to HfO₂, which should shift nothing, yet its vacuum step lies 0.26 ± 0.05 V from that of the stack with no layer, for an unknown cause. So the zero of these shifts is unsure by about that much, and those from the blank were mostly more negative than the measured ones.", "threshold_shift_of_all_cells_V": {"mean": -0.357, "standard_error": 0.072, "cells": 128, "mean_from_the_stack_with_no_layer": -0.092}, "r2SCAN": {"vacuum_step_hafnia_less_silica_eV": -1.525, "slab_gap_eV": 4.248, "highest_filled_state_shares": {"O": 0.93, "Si": 0.01, "Hf": 0.0, "Y": 0.04, "La": 0.02}, "lowest_empty_state_shares": {"O": 0.39, "Si": 0.0, "Hf": 0.6, "Y": 0.0, "La": 0.0}, "threshold_shift_V": 0.143, "largest_force_left_eV_per_angstrom": 0.52, "dopants": {"La": {"effective_coordination_number": 4.66, "oxygen_bond_angstrom": 2.399, "share_of_its_oxygens_on_Si": 0.6, "share_of_its_oxygens_on_Hf": 0.3}, "Y": {"effective_coordination_number": 5.18, "oxygen_bond_angstrom": 2.264, "share_of_its_oxygens_on_Si": 0.48, "share_of_its_oxygens_on_Hf": 0.43}}, "Si_O_Si_bridges": 41, "oxygens_on_one_Si": 14, "O_O_bonds": 0}, "structure_from_the_learned_potentials": {"cell_angstrom": [10.5, 10.5, 29.0], "elements": "O O O O O O O O Si O Si O O O Si O Si O O Si O Si O O Si Si Si O O O Si O O O Si O Si O O O Si O O O O O O O O Si Si Si Si O Si O O O O Si O O Si O Si O Si O O O Si Si Hf O O Hf Hf O O O O Hf O O O O O Hf O Hf O O O O Hf O O Hf O Hf O Hf O O O O O O Hf O O O O Hf Hf Hf O Hf O O Hf O O O Hf O Hf O O O Hf Hf O O Hf O Hf O O O Hf O Hf O Y O O Y O O O O Y O Y La O O Y La O O Y O", "tags": "00101010110110110010100000011110010101010110100010100010111100111010101121212222121221211112112121121212221122221211212211212212212211211112121111111111111111111111", "positions_angstrom": [[5.346, 7.885, 5.381], [6.791, 5.822, 5.781], [5.948, 0.182, 9.907], [0.037, 2.566, 6.597], [8.322, 4.742, 15.064], [3.437, 4.273, 8.015], [8.692, 1.063, 12.336], [1.665, 0.792, 5.628], [4.813, 1.162, 10.653], [7.755, 2.04, 10.117], [1.586, 2.216, 6.391], [7.816, 3.395, 12.634], [7.36, 5.183, 9.848], [2.336, 8.826, 7.127], [7.501, 0.559, 9.446], [1.868, 3.3, 9.994], [7.77, 0.373, 6.229], [4.191, 5.452, 5.757], [6.48, 10.182, 14.649], [1.474, 7.513, 7.603], [7.397, 2.008, 15.512], [8.383, 5.905, 6.051], [7.542, 0.557, 7.825], [5.347, 9.317, 7.577], [9.937, 8.491, 5.841], [5.214, 8.133, 8.692], [2.143, 9.734, 5.766], [1.442, 5.526, 11.192], [5.253, 6.072, 11.285], [3.925, 8.217, 9.613], [9.522, 10.301, 11.626], [5.153, 6.782, 7.776], [8.458, 3.424, 7.916], [2.494, 0.249, 13.8], [2.932, 2.97, 8.83], [3.486, 0.449, 11.327], [5.375, 6.476, 6.179], [7.596, 6.933, 11.865], [8.534, 5.994, 7.676], [9.583, 6.514, 13.483], [9.028, 3.075, 6.418], [4.947, 2.053, 14.346], [9.997, 4.97, 9.493], [8.937, 9.77, 5.93], [10.007, 7.223, 10.926], [9.098, 7.178, 5.304], [3.725, 9.862, 5.325], [1.899, 6.135, 6.824], [8.744, 10.185, 10.156], [8.52, 4.809, 8.786], [6.654, 6.474, 10.619], [2.922, 4.879, 6.585], [5.168, 9.394, 5.948], [10.449, 7.977, 7.295], [9.422, 5.971, 15.026], [0.84, 8.941, 5.062], [6.532, 7.78, 9.623], [0.687, 10.471, 11.71], [9.161, 8.997, 12.546], [1.847, 3.908, 11.518], [6.382, 10.398, 5.515], [2.355, 1.893, 7.777], [9.074, 7.404, 12.239], [4.224, 2.24, 9.57], [6.026, 1.157, 15.142], [8.192, 1.866, 5.721], [2.301, 10.226, 12.268], [2.261, 3.598, 5.793], [1.416, 7.025, 9.182], [8.988, 4.465, 5.566], [0.376, 6.154, 10.124], [7.459, 2.156, 11.726], [3.818, 2.486, 23.513], [9.022, 7.279, 15.918], [2.528, 4.239, 23.883], [5.348, 7.97, 18.571], [1.152, 4.238, 22.413], [0.03, 9.489, 22.117], [7.81, 5.982, 21.923], [7.804, 9.483, 21.922], [5.421, 8.071, 16.585], [3.814, 9.486, 23.514], [6.595, 4.215, 20.246], [5.283, 5.987, 22.116], [4.968, 7.736, 23.934], [3.758, 4.315, 20.158], [2.556, 9.487, 21.931], [5.126, 4.272, 18.618], [0.734, 3.243, 12.442], [10.387, 4.204, 18.567], [4.207, 9.896, 18.953], [7.774, 7.735, 23.875], [6.626, 0.785, 20.254], [1.296, 7.732, 20.254], [1.151, 7.739, 22.415], [6.658, 7.873, 20.278], [2.523, 0.737, 23.885], [2.408, 9.382, 19.784], [3.307, 4.09, 12.128], [3.82, 5.986, 23.511], [1.234, 9.829, 18.18], [6.403, 4.238, 22.408], [6.162, 6.097, 18.59], [10.215, 7.739, 23.938], [4.97, 4.237, 23.936], [2.526, 7.739, 23.887], [9.282, 9.81, 17.084], [1.241, 4.26, 20.25], [9.063, 9.486, 23.506], [2.56, 5.99, 21.93], [0.032, 2.489, 22.117], [5.279, 9.489, 22.118], [4.081, 2.284, 18.633], [9.064, 2.488, 23.507], [5.479, 0.83, 18.457], [10.436, 0.887, 17.598], [4.966, 0.738, 23.938], [2.512, 2.622, 19.848], [7.773, 0.739, 23.871], [10.213, 0.738, 23.935], [7.566, 3.713, 16.65], [1.194, 2.589, 18.3], [7.776, 4.24, 23.884], [3.694, 7.597, 19.612], [6.396, 0.738, 22.406], [7.806, 2.496, 21.923], [8.123, 9.444, 19.8], [0.035, 5.99, 22.122], [10.217, 4.236, 23.937], [1.776, 0.764, 20.339], [1.149, 0.738, 22.413], [9.064, 5.986, 23.509], [9.192, 0.69, 19.598], [0.974, 5.88, 18.177], [6.398, 7.738, 22.405], [9.014, 7.721, 19.255], [2.504, 5.948, 19.687], [5.706, 4.226, 16.594], [2.916, 3.676, 15.099], [2.558, 2.484, 21.931], [7.846, 5.947, 19.711], [5.28, 2.489, 22.118], [8.043, 2.425, 19.822], [8.579, 5.146, 17.909], [0.141, 7.958, 17.48], [3.78, 6.267, 14.398], [5.062, 0.78, 16.479], [3.314, 6.946, 11.157], [2.662, 8.631, 12.38], [5.826, 1.836, 11.788], [1.971, 7.78, 16.149], [9.165, 2.632, 17.815], [2.363, 5.571, 16.064], [6.67, 2.576, 18.314], [7.473, 8.931, 16.109], [9.71, 2.824, 13.969], [0.589, 1.462, 15.829], [6.801, 9.579, 18.24], [4.585, 4.229, 13.812], [3.683, 8.455, 14.859], [9.15, 4.163, 20.131], [0.256, 5.171, 15.463], [2.87, 1.648, 15.431], [3.558, 5.439, 17.951]]}, "structure_after_r2SCAN": {"cell_angstrom": [10.5, 10.5, 29.0], "elements": "O O O O O O O O Si O Si O O O Si O Si O O Si O Si O O Si Si Si O O O Si O O O Si O Si O O O Si O O O O O O O O Si Si Si Si O Si O O O O Si O O Si O Si O Si O O O Si Si Hf O O Hf Hf O O O O Hf O O O O O Hf O Hf O O O O Hf O O Hf O Hf O Hf O O O O O O Hf O O O O Hf Hf Hf O Hf O O Hf O O O Hf O Hf O O O Hf Hf O O Hf O Hf O O O Hf O Hf O Y O O Y O O O O Y O Y La O O Y La O O Y O", "tags": "00101010110110110010100000011110010101010110100010100010111100111010101121212222121221211112112121121212221122221211212211212212212211211112121111111111111111111111", "positions_angstrom": [[5.346, 7.885, 5.381], [6.791, 5.822, 5.781], [5.878, 0.18, 9.828], [0.037, 2.566, 6.597], [7.934, 5.388, 14.506], [3.437, 4.273, 8.015], [8.654, 1.278, 12.218], [1.665, 0.792, 5.628], [4.8, 1.215, 10.538], [7.655, 2.094, 9.971], [1.586, 2.216, 6.391], [7.747, 3.646, 12.236], [7.388, 5.251, 9.87], [2.336, 8.826, 7.127], [7.416, 0.581, 9.401], [1.905, 3.325, 10.038], [7.77, 0.373, 6.229], [4.191, 5.452, 5.757], [6.089, 10.807, 14.165], [1.474, 7.513, 7.603], [6.953, 2.669, 15.01], [8.383, 5.905, 6.051], [7.542, 0.557, 7.825], [5.347, 9.317, 7.577], [9.937, 8.491, 5.841], [5.214, 8.133, 8.692], [2.143, 9.734, 5.766], [1.246, 5.581, 11.266], [5.365, 6.225, 11.46], [3.953, 8.213, 9.644], [9.466, 10.514, 11.498], [5.153, 6.782, 7.776], [8.458, 3.424, 7.916], [2.295, 0.546, 13.416], [2.932, 2.97, 8.83], [3.404, 0.57, 11.072], [5.375, 6.476, 6.179], [7.698, 7.11, 11.843], [8.534, 5.994, 7.676], [9.823, 6.761, 13.304], [9.028, 3.075, 6.418], [4.557, 2.688, 13.785], [9.994, 4.984, 9.49], [8.937, 9.77, 5.93], [9.998, 7.414, 10.716], [9.098, 7.178, 5.304], [3.725, 9.862, 5.325], [1.899, 6.135, 6.824], [8.641, 10.241, 10.113], [8.52, 4.809, 8.786], [6.71, 6.562, 10.654], [2.922, 4.879, 6.585], [5.168, 9.394, 5.948], [10.449, 7.977, 7.295], [9.126, 6.474, 14.778], [0.84, 8.941, 5.062], [6.554, 7.813, 9.604], [0.581, 10.765, 11.346], [9.241, 9.216, 12.47], [1.964, 4.074, 11.493], [6.382, 10.398, 5.515], [2.355, 1.893, 7.777], [9.18, 7.639, 12.085], [4.297, 2.34, 9.482], [5.606, 1.788, 14.613], [8.192, 1.866, 5.721], [2.126, 10.445, 11.912], [2.261, 3.598, 5.793], [1.458, 6.99, 9.159], [8.988, 4.465, 5.566], [0.345, 6.218, 10.074], [7.38, 2.262, 11.561], [3.419, 3.31, 22.921], [8.751, 7.908, 15.429], [2.13, 5.063, 23.291], [4.982, 8.777, 18.052], [0.754, 5.062, 21.822], [-0.369, 10.313, 21.525], [7.411, 6.806, 21.331], [7.406, 10.307, 21.33], [5.162, 8.743, 16.079], [3.416, 10.31, 22.922], [6.208, 4.987, 19.676], [4.884, 6.811, 21.524], [4.57, 8.56, 23.342], [3.37, 5.129, 19.598], [2.158, 10.311, 21.339], [4.719, 5.05, 18.061], [1.178, 3.255, 12.66], [10.008, 5.01, 17.871], [3.862, 10.688, 18.459], [7.376, 8.559, 23.283], [6.262, 1.582, 19.67], [0.896, 8.571, 19.666], [0.753, 8.563, 21.823], [6.258, 8.714, 19.706], [2.125, 1.561, 23.293], [2.045, 10.196, 19.224], [3.423, 4.592, 11.868], [3.421, 6.81, 22.919], [0.904, 10.633, 17.602], [6.005, 5.062, 21.816], [5.731, 6.874, 18.086], [9.816, 8.563, 23.346], [4.572, 5.061, 23.344], [2.128, 8.563, 23.295], [8.925, 10.56, 16.566], [0.839, 5.056, 19.647], [8.664, 10.31, 22.914], [2.161, 6.814, 21.338], [-0.366, 3.313, 21.525], [4.88, 10.313, 21.526], [3.706, 3.067, 18.121], [8.666, 3.312, 22.915], [5.086, 1.62, 17.88], [10.065, 1.638, 17.105], [4.567, 1.562, 23.346], [2.103, 3.431, 19.257], [7.374, 1.563, 23.279], [9.814, 1.562, 23.343], [7.171, 4.387, 16.111], [0.794, 3.386, 17.696], [7.377, 5.064, 23.292], [3.272, 8.39, 18.983], [5.997, 1.562, 21.814], [7.408, 3.32, 21.331], [7.729, 10.256, 19.212], [-0.363, 6.814, 21.53], [9.819, 5.06, 23.345], [1.346, 1.582, 19.747], [0.751, 1.562, 21.821], [8.666, 6.81, 22.917], [8.824, 1.488, 19.029], [0.581, 6.718, 17.677], [6.0, 8.562, 21.813], [8.585, 8.499, 18.663], [2.102, 6.749, 19.12], [5.335, 4.998, 15.982], [2.742, 4.445, 14.808], [2.159, 3.308, 21.339], [7.458, 6.719, 19.114], [4.882, 3.313, 21.526], [7.664, 3.24, 19.249], [8.102, 5.893, 17.305], [-0.171, 8.758, 16.976], [3.496, 6.906, 13.825], [4.628, 1.469, 15.937], [3.295, 7.012, 11.265], [2.394, 8.864, 12.077], [5.811, 1.825, 11.695], [1.592, 8.451, 15.641], [8.762, 3.37, 17.223], [1.952, 6.265, 15.569], [6.263, 3.376, 17.76], [7.17, 9.603, 15.578], [9.501, 3.383, 13.631], [0.189, 2.13, 15.277], [6.433, 10.392, 17.648], [4.596, 4.962, 13.693], [3.418, 9.103, 14.448], [8.767, 4.976, 19.488], [-0.255, 5.521, 15.533], [2.412, 2.396, 14.58], [3.146, 6.188, 17.379]]}, "run_times": ["melt and quench of 2 cells with the learned potential PET-MAD, 64 runs (164 atoms): 2,254 to 5,238 s each on 4 vCPUs (AMD EPYC, Intel Xeon).", "r²SCAN relaxation, 128 runs (164 atoms): 128 to 759 s each on 16 vCPUs (AMD EPYC, Intel Xeon).", "HSE06 single point, 4 runs (164 atoms): 476 to 512 s each on 16 vCPUs (AMD EPYC)."]}